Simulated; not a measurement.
{"formula": "Ba3Al2ZrO8", "space_group": "P-3m1", "property": "band gap under pressure", "method": {"name": "r²SCAN, from cells of slightly less and more volume with the shape and atoms relaxed, at 0 K", "program": "dft", "known_error": "In our tests of r²SCAN on nine mostly stiff crystals without moments, the gap's dE/d ln V was on average 1.0 eV from the measured one and its dE/dP 7 meV per GPa, though a soft crystal's error per GPa can be many times that."}, "notes": ["The remaining notes are on the crystal's structure and ground state.", "The gap in r²SCAN is typically 20 to 30% too narrow, by our tests."], "caution": "Some of these results are doubtful; see the notes after them.", "structure": {"cell": {"a": 5.765, "c": 7.414}, "sites": [["Ba", "1a", 0, 0, 0], ["Ba", "2d", "1/3", "2/3", 0.3208], ["Al", "2d", "1/3", "2/3", 0.7669], ["Zr", "1b", 0, 0, 0.5], ["O", "2d", "1/3", "2/3", 0.9965], ["O", "6i", 0.1694, 0.8306, 0.6688]], "relaxed_in": "r²SCAN", "starting_structure": "a calculated one from the Alexandria database"}, "values": {"gap_slope_with_pressure_meV_per_GPa": null, "gap_slope_with_log_volume_eV": null, "least_direct_gap_slope_with_log_volume_eV": null, "hydrostatic_bulk_modulus_GPa": 110}, "ground_state": {"method": "r²SCAN", "program": "dft", "energy_above_hull_meV_per_atom": 48, "band_gap_eV": 4.24, "magnetic_order": "none"}, "notes_on_the_results": {"notes": ["With 2% less and more volume (steps of 0.02 in ln V), and the shape and atoms relaxed, the pressure changes by +2.29 and −2.11 GPa, which is a bulk modulus of 110 GPa. Each 1% of volume changes a by 0.33% and c by 0.34%.", "The r²SCAN gap changes by +48 meV when squeezed and by −56 meV when stretched. Those make no single slope. The squeezed side alone gives a dE/d ln V of −2.39 eV and the stretched side −2.80, and neither counts as a result.", "The least direct gap changes by +40 meV when squeezed and by −48 meV when stretched. Those make no single slope. The squeezed side alone gives a dE/d ln V of −1.99 eV and the stretched side −2.42, and neither counts as a result."]}, "run_times": {"this_property": ["r²SCAN relaxation in a fixed cell, 5 runs (14 atoms, 240 k-points): from 9 s (3 steps) to 12 s (5 steps) on 16 vCPUs (AMD EPYC), summing to 51 s.", "r²SCAN single point with band energies, 3 runs (14 atoms, 48 k-points, bands at 36 k-points): 14 s each on 4 vCPUs (AMD EPYC), summing to 42 s.", "Together these used 16 vCPU-minutes."]}}